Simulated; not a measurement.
{"material": "LaIr₂ on Ge(001)", "family": "metallic compounds on silicon and germanium", "design": {"semiconductor": "Ge", "face": "(001)", "contact": "LaIr2"}, "name": "LaIr₂ on Ge(001)", "semiconductor": "Ge", "semiconductor_face": "(001)", "contact": "LaIr2", "contact_structure": "relaxed from COD 2310884", "contact_space_group": "Fd-3m", "spin": "none, so any magnetic order is left out", "terminating_element": null, "segregated_element": null, "method": "Periodic cells of alternating semiconductor and contact, each with two interfaces and its own orientation of the contact, which takes the strain. The learned potential PET-MAD chose each cell's endings and arrangement. Our DFT code then relaxed all but the semiconductor's middle in r²SCAN (PAW, 480 eV). A barrier joins r²SCAN's Fermi level to the bulk's HSE06 band edges through the electrostatic potential in that middle, with spin–orbit coupling in the valence edge. It and the interface energy are means of the cell's two interfaces. The interface energy is against the bulk semiconductor and the strained contact, whose strain energy is the learned potential's, at the chemical potentials given, which are in the middle of any range that is left free, and against the pure element for any added atoms. That with no reservoir has each cell at the potentials that favour it least, of those that the two crystals allow. A relaxation has settled once its forces are under 0.12 eV/Å and the next step promises under 0.03 eV, or once they are under 0.35 eV/Å and two steps have gained under 0.03 eV.", "check_against_measurements": {"summary": "This method failed its comparison with measurements on such contacts. Against published barriers of 12 compound contacts on Si and Ge, half of them sputtered nitrides and most with one reading, it was 0.30 eV off (root mean square). The difference between two contacts was 0.36 eV off, which is worse than the 0.26 eV of predicting none, and had the right sign in only 7 of 18 pairs that differ by 0.2 eV or more. Three of the nitrides, including the worst miss, had an amorphous layer at the interface, which the calculation lacks, but it fails without them too. SiGe and interface energies are unchecked. So these values are this method's, and aren't known to be a real contact's.", "properties": {}}, "known_limit": "In the comparison with measurements, six of the seven contacts on Ge whose electron barriers were calculated under 0.35 eV measure 0.49 to 0.60 eV. So a low calculated electron barrier on Ge, or a high one for holes, is probably not a real contact's.", "notes": ["every interface is clean and at 0 K; the search lets the outer 3 to 4 Å of each crystal mix, which for a reactive metal can take up most or all of the contact, as that may be only 11 Å thick", "the search is short and can miss the lowest arrangement, and the barriers have no image lowering or band bending", "the k-mesh is shifted to leave out the zone's centre, so states at a band's very edge aren't sampled; a negative barrier means that the Fermi level lies in the band, and its size is rough", "VASP supplied the band edges' small steps from the k-mesh to the true extrema, and the spin–orbit shift"], "caution": "Some of these results are doubtful; see the notes after them.", "electron_barrier_eV": 0.36, "hole_barrier_eV": 0.3, "hse06_band_gap_eV": 0.65, "interface_energy_J_per_m2": 0.08, "interface_energy_with_no_reservoir_J_per_m2": 0.95, "values_are": "means over the cells", "cells_without_a_result": 0, "barrier_standard_error_eV": 0.11, "barrier_standard_error_is": "from these cells' scatter", "chemical_potentials_against_the_elements_eV": {"Ge": 0.0, "La": -1.18, "Ir": -0.59}, "cells": [{"contact_face": "(100)", "contact_strains_percent": [4.2, 4.2], "area_angstrom2": 64.4, "formula": "Ge62Ir28La20", "electron_barrier_eV": 0.25, "hole_barrier_eV": 0.4, "interface_energy_J_per_m2": 0.04, "rough_electron_barriers_at_the_semiconductors_upper_and_lower_faces_from_the_field_in_its_middle_eV": [0.37, 0.13], "k_mesh": [4, 4, 1], "largest_force_eV_per_angstrom": 0.072, "relaxation_settled": true, "thickest_mixed_layer_angstrom": 2.5, "contact_atoms": 48, "contact_atoms_over_3.6_angstrom_from_the_semiconductors": 28, "structure_from_the_learned_potential": {"lattice_angstrom": [[8.027, 0.0, 0.0], [0.0, 8.027, 0.0], [-0.3, 2.713, 37.597]], "species": ["Ir", "Ir", "Ir", "Ir", "La", "La", "Ir", "Ir", "Ir", "Ir", "La", "La", "Ge", "Ge", "Ge", "Ge", "La", "La", "Ge", "Ge", "Ge", "Ge", "Ge", "Ge", "Ge", "Ge", "Ge", "Ge", "Ge", "Ge", "Ge", "Ge", "Ge", "Ge", "Ge", "Ge", "Ge", "Ge", "Ge", "Ge", "Ge", "Ge", "Ge", "Ge", "Ge", "Ge", "Ge", "Ge", "Ge", "Ge", "Ge", "Ge", "Ge", "Ge", "Ge", "Ge", "Ge", "Ge", "Ge", "Ge", "Ge", "Ge", "Ge", "Ge", "Ge", "Ge", "Ge", "Ge", "Ge", "Ge", "La", "La", "Ge", "Ge", "Ge", "Ge", "Ge", "Ge", "La", "La", "Ir", "Ir", "Ir", "Ir", "La", "La", "Ir", "Ir", "Ir", "Ir", "La", "La", "Ir", "Ir", "Ir", "Ir", "La", "La", "Ir", "Ir", "Ir", "Ir", "La", "La", "Ir", "Ir", "Ir", "Ir", "La", "La"], "cartesian_positions_angstrom": [[4.377, 5.852, -14.475], [0.363, 1.839, -14.475], [2.44, 7.778, -14.46], [6.453, 3.765, -14.46], [7.554, 6.681, -13.722], [3.541, 2.668, -13.722], [0.364, 3.775, -12.489], [4.378, 7.788, -12.489], [6.407, 1.822, -12.507], [2.394, 5.835, -12.507], [5.369, 4.868, -11.877], [1.356, 0.855, -11.877], [6.445, 7.78, -11.098], [2.432, 3.766, -11.098], [7.35, 2.858, -10.471], [3.337, 6.872, -10.471], [0.522, 5.854, -9.734], [4.535, 1.841, -9.734], [5.92, 4.58, -8.601], [1.906, 0.567, -8.601], [5.929, 7.303, -8.54], [1.915, 3.289, -8.54], [3.918, 4.01, -7.156], [7.931, -0.004, -7.157], [3.918, 8.019, -7.132], [7.931, 4.006, -7.132], [3.969, 6.009, -5.7], [4.06, 2.012, -5.693], [0.047, 6.026, -5.693], [-0.044, 1.995, -5.7], [6.02, 2.007, -4.257], [6.02, 6.02, -4.257], [2.007, 2.007, -4.257], [2.007, 6.02, -4.257], [6.02, 4.013, -2.838], [6.02, 8.027, -2.838], [2.007, 4.013, -2.838], [2.007, 8.027, -2.838], [0.0, 0.0, -1.419], [0.0, 4.013, -1.419], [4.013, 0.0, -1.419], [4.013, 4.013, -1.419], [0.0, 2.007, 0.0], [0.0, 6.02, 0.0], [4.013, 2.007, 0.0], [4.013, 6.02, 0.0], [2.007, 6.02, 1.419], [2.007, 2.007, 1.419], [6.02, 6.02, 1.419], [6.02, 2.007, 1.419], [2.007, 8.027, 2.838], [2.007, 4.013, 2.838], [6.02, 8.027, 2.838], [6.02, 4.013, 2.838], [4.013, 4.013, 4.257], [4.013, 0.0, 4.257], [8.027, 4.013, 4.257], [8.027, 0.0, 4.257], [4.004, 6.071, 5.695], [4.01, 1.956, 5.687], [8.023, 5.97, 5.688], [8.016, 2.057, 5.696], [6.019, 5.903, 7.126], [2.006, 1.89, 7.125], [1.989, 5.953, 7.136], [6.002, 1.94, 7.136], [6.658, 7.919, 8.538], [2.645, 3.906, 8.538], [1.439, 7.932, 8.617], [5.452, 3.918, 8.617], [3.995, 6.387, 9.816], [-0.019, 2.374, 9.816], [5.861, 0.155, 11.36], [1.846, 4.168, 11.362], [4.174, 4.496, 12.304], [0.16, 0.482, 12.304], [6.131, 2.508, 12.316], [2.117, 6.521, 12.316], [7.131, 5.476, 12.86], [3.119, 1.462, 12.858], [0.153, 2.516, 13.871], [4.166, 6.529, 13.872], [6.084, 0.439, 13.958], [2.072, 4.452, 13.958], [1.086, 7.469, 15.087], [5.098, 3.455, 15.088], [2.149, 2.421, 15.689], [6.162, 6.434, 15.689], [4.081, 0.5, 15.701], [0.068, 4.514, 15.701], [7.17, 1.511, 16.711], [3.156, 5.524, 16.712], [6.16, 4.515, 17.663], [2.146, 0.502, 17.663], [0.079, 6.461, 17.664], [4.092, 2.448, 17.664], [1.126, 3.508, 18.541], [5.14, 7.522, 18.541], [2.15, 6.471, 19.417], [6.163, 2.458, 19.417], [4.116, 4.504, 19.445], [0.102, 0.49, 19.445], [3.112, 1.496, 20.368], [7.125, 5.51, 20.368], [2.117, 4.48, 21.311], [6.131, 0.467, 21.311], [4.145, 6.51, 21.304], [0.132, 2.496, 21.304], [5.199, 3.422, 22.136], [1.186, 7.435, 22.136]]}, "structure_relaxed_in_r2scan": {"lattice_angstrom": [[8.027, 0.0, 0.0], [0.0, 8.027, 0.0], [-0.324, 2.758, 37.634]], "species": ["Ir", "Ir", "Ir", "Ir", "La", "La", "Ir", "Ir", "Ir", "Ir", "La", "La", "Ge", "Ge", "Ge", "Ge", "La", "La", "Ge", "Ge", "Ge", "Ge", "Ge", "Ge", "Ge", "Ge", "Ge", "Ge", "Ge", "Ge", "Ge", "Ge", "Ge", "Ge", "Ge", "Ge", "Ge", "Ge", "Ge", "Ge", "Ge", "Ge", "Ge", "Ge", "Ge", "Ge", "Ge", "Ge", "Ge", "Ge", "Ge", "Ge", "Ge", "Ge", "Ge", "Ge", "Ge", "Ge", "Ge", "Ge", "Ge", "Ge", "Ge", "Ge", "Ge", "Ge", "Ge", "Ge", "Ge", "Ge", "La", "La", "Ge", "Ge", "Ge", "Ge", "Ge", "Ge", "La", "La", "Ir", "Ir", "Ir", "Ir", "La", "La", "Ir", "Ir", "Ir", "Ir", "La", "La", "Ir", "Ir", "Ir", "Ir", "La", "La", "Ir", "Ir", "Ir", "Ir", "La", "La", "Ir", "Ir", "Ir", "Ir", "La", "La"], "cartesian_positions_angstrom": [[4.384, 5.825, -14.5], [0.371, 1.812, -14.5], [2.45, 7.732, -14.459], [6.463, 3.719, -14.459], [7.577, 6.612, -13.702], [3.564, 2.599, -13.702], [0.39, 3.721, -12.513], [4.403, 7.735, -12.513], [6.405, 1.804, -12.468], [2.392, 5.818, -12.468], [5.383, 4.841, -11.871], [1.37, 0.828, -11.872], [6.479, 7.733, -11.083], [2.466, 3.72, -11.083], [7.416, 2.856, -10.464], [3.402, 6.869, -10.464], [0.602, 5.848, -9.756], [4.616, 1.835, -9.756], [5.889, 4.643, -8.627], [1.875, 0.63, -8.628], [5.953, 7.279, -8.535], [1.94, 3.266, -8.535], [3.935, 4.009, -7.139], [7.948, -0.004, -7.139], [3.9, 8.035, -7.156], [7.913, 4.022, -7.156], [3.97, 6.024, -5.705], [4.055, 2.007, -5.681], [0.042, 6.02, -5.681], [-0.043, 2.01, -5.705], [6.02, 2.007, -4.257], [6.02, 6.02, -4.257], [2.007, 2.007, -4.257], [2.007, 6.02, -4.257], [6.02, 4.013, -2.838], [6.02, 8.027, -2.838], [2.007, 4.013, -2.838], [2.007, 8.027, -2.838], [0.0, 0.0, -1.419], [0.0, 4.013, -1.419], [4.013, 0.0, -1.419], [4.013, 4.013, -1.419], [0.0, 2.007, 0.0], [0.0, 6.02, 0.0], [4.013, 2.007, 0.0], [4.013, 6.02, 0.0], [2.007, 6.02, 1.419], [2.007, 2.007, 1.419], [6.02, 6.02, 1.419], [6.02, 2.007, 1.419], [2.007, 8.027, 2.838], [2.007, 4.013, 2.838], [6.02, 8.027, 2.838], [6.02, 4.013, 2.838], [4.013, 4.013, 4.257], [4.013, 0.0, 4.257], [8.027, 4.013, 4.257], [8.027, 0.0, 4.257], [4.013, 6.069, 5.686], [4.017, 1.958, 5.686], [8.03, 5.972, 5.686], [8.027, 2.056, 5.686], [6.03, 5.911, 7.134], [2.017, 1.898, 7.134], [2.0, 5.963, 7.132], [6.013, 1.95, 7.132], [6.705, 7.93, 8.547], [2.692, 3.916, 8.547], [1.432, 7.95, 8.627], [5.446, 3.937, 8.627], [3.939, 6.427, 9.84], [-0.074, 2.414, 9.84], [5.854, 0.168, 11.319], [1.84, 4.181, 11.319], [4.122, 4.576, 12.353], [0.109, 0.563, 12.353], [6.183, 2.486, 12.36], [2.169, 6.499, 12.36], [7.123, 5.494, 12.879], [3.11, 1.48, 12.879], [0.124, 2.517, 13.996], [4.138, 6.531, 13.996], [6.023, 0.391, 13.965], [2.01, 4.404, 13.965], [1.085, 7.481, 15.07], [5.098, 3.467, 15.07], [2.16, 2.425, 15.747], [6.173, 6.438, 15.747], [4.059, 0.536, 15.756], [0.045, 4.549, 15.756], [7.13, 1.487, 16.712], [3.117, 5.5, 16.713], [6.137, 4.522, 17.704], [2.124, 0.509, 17.704], [0.068, 6.476, 17.697], [4.081, 2.463, 17.697], [1.103, 3.503, 18.57], [5.116, 7.516, 18.569], [2.128, 6.472, 19.468], [6.141, 2.458, 19.468], [4.115, 4.498, 19.495], [0.101, 0.485, 19.495], [3.112, 1.505, 20.41], [7.125, 5.519, 20.41], [2.1, 4.466, 21.337], [6.113, 0.452, 21.337], [4.138, 6.485, 21.348], [0.124, 2.472, 21.348], [5.212, 3.433, 22.195], [1.198, 7.446, 22.195]]}}, {"contact_face": "(311)", "contact_strains_percent": [4.2, -5.7], "area_angstrom2": 48.3, "formula": "Ge43Ir23La16", "electron_barrier_eV": 0.46, "hole_barrier_eV": 0.19, "interface_energy_J_per_m2": 0.11, "rough_electron_barriers_at_the_semiconductors_upper_and_lower_faces_from_the_field_in_its_middle_eV": [0.4, 0.53], "depth_of_the_deepest_atom_whose_bonding_differs_from_the_bulks_angstrom": 5.6, "k_mesh": [6, 4, 1], "largest_force_eV_per_angstrom": 0.08, "relaxation_settled": true, "thickest_mixed_layer_angstrom": 2.6, "contact_atoms": 39, "contact_atoms_over_3.6_angstrom_from_the_semiconductors": 21, "structure_from_the_learned_potential": {"lattice_angstrom": [[4.013, 4.013, 0.0], [-8.027, 4.013, 0.0], [0.12, 0.414, 36.825]], "species": ["La", "Ir", "Ir", "Ir", "La", "Ir", "La", "Ir", "Ir", "Ir", "La", "Ge", "Ge", "Ge", "Ge", "La", "Ge", "La", "Ge", "Ge", "Ge", "Ge", "Ge", "Ge", "Ge", "Ge", "Ge", "Ge", "Ge", "Ge", "Ge", "Ge", "Ge", "Ge", "Ge", "Ge", "Ge", "Ge", "Ge", "Ge", "Ge", "Ge", "Ge", "Ge", "Ge", "Ge", "Ge", "Ge", "Ge", "Ge", "Ge", "Ge", "Ge", "Ge", "La", "La", "Ge", "Ge", "La", "Ir", "Ir", "Ir", "La", "Ir", "Ir", "Ir", "Ir", "La", "La", "Ir", "La", "Ir", "Ir", "Ir", "La", "Ir", "La", "Ir", "Ir", "Ir", "La", "Ir"], "cartesian_positions_angstrom": [[-3.713, 5.693, -14.735], [-6.821, 4.788, -14.487], [-0.819, 4.775, -14.346], [-2.752, 2.823, -14.308], [2.024, 3.954, -14.274], [-1.129, 7.182, -13.33], [-0.48, 2.382, -12.342], [0.404, 5.613, -11.766], [-3.521, 7.579, -12.15], [-5.587, 5.595, -12.12], [-2.666, 4.838, -11.593], [2.071, 3.828, -11.169], [-1.233, 7.48, -10.824], [0.111, 0.213, -9.804], [-0.184, 4.098, -9.734], [-5.882, 6.031, -8.575], [-2.168, 7.035, -8.304], [-2.111, 1.994, -8.55], [-1.243, 4.816, -7.545], [-8.206, 4.055, -6.933], [-3.846, 4.124, -7.146], [-4.027, 6.027, -5.604], [0.029, 2.262, -5.812], [-0.008, 6.096, -5.72], [-2.007, 2.007, -4.257], [-2.007, 6.02, -4.257], [-6.02, 6.02, -4.257], [-2.007, 4.013, -2.838], [-6.02, 4.013, -2.838], [2.007, 4.013, -2.838], [0.0, 0.0, -1.419], [0.0, 4.013, -1.419], [-4.013, 4.013, -1.419], [0.0, 2.007, 0.0], [0.0, 6.02, 0.0], [-4.013, 6.02, 0.0], [-2.007, 6.02, 1.419], [2.007, 2.007, 1.419], [-2.007, 2.007, 1.419], [-6.02, 4.013, 2.838], [2.007, 4.013, 2.838], [-2.007, 4.013, 2.838], [0.0, 4.013, 4.257], [-4.013, 4.013, 4.257], [-8.027, 4.013, 4.257], [0.024, 6.017, 5.745], [-4.04, 5.979, 5.648], [-0.004, 2.052, 5.676], [-2.073, 5.912, 7.084], [-6.017, 5.999, 7.101], [-1.943, 2.034, 7.217], [-6.701, 3.908, 8.399], [2.627, 3.97, 8.633], [-2.116, 4.055, 8.741], [0.272, 2.298, 9.861], [-4.501, 2.524, 9.98], [-5.908, 4.577, 11.744], [-1.467, 3.954, 11.911], [-4.492, 7.137, 12.395], [0.265, 2.263, 12.798], [-1.686, 6.271, 12.822], [-3.695, 4.233, 12.918], [1.194, 5.341, 13.213], [-6.116, 4.653, 14.197], [-4.442, 2.97, 15.255], [1.61, 3.017, 15.214], [-0.481, 0.934, 15.216], [-1.301, 3.833, 15.101], [-3.549, 6.107, 15.563], [1.18, 5.356, 16.47], [-6.078, 4.612, 17.352], [2.836, 3.723, 17.61], [-3.196, 3.732, 17.658], [-1.198, 5.74, 17.655], [-0.292, 2.83, 17.99], [-3.577, 6.104, 18.837], [1.17, 5.385, 19.661], [-1.948, 4.485, 20.058], [0.066, 0.467, 19.988], [2.069, 2.479, 19.988], [-5.061, 3.576, 20.36], [-0.316, 2.84, 21.186]]}, "structure_relaxed_in_r2scan": {"lattice_angstrom": [[4.013, 4.013, 0.0], [-8.027, 4.013, 0.0], [0.06, 0.475, 36.74]], "species": ["La", "Ir", "Ir", "Ir", "La", "Ir", "La", "Ir", "Ir", "Ir", "La", "Ge", "Ge", "Ge", "Ge", "La", "Ge", "La", "Ge", "Ge", "Ge", "Ge", "Ge", "Ge", "Ge", "Ge", "Ge", "Ge", "Ge", "Ge", "Ge", "Ge", "Ge", "Ge", "Ge", "Ge", "Ge", "Ge", "Ge", "Ge", "Ge", "Ge", "Ge", "Ge", "Ge", "Ge", "Ge", "Ge", "Ge", "Ge", "Ge", "Ge", "Ge", "Ge", "La", "La", "Ge", "Ge", "La", "Ir", "Ir", "Ir", "La", "Ir", "Ir", "Ir", "Ir", "La", "La", "Ir", "La", "Ir", "Ir", "Ir", "La", "Ir", "La", "Ir", "Ir", "Ir", "La", "Ir"], "cartesian_positions_angstrom": [[-3.688, 5.734, -14.663], [-6.77, 4.825, -14.439], [-0.824, 4.778, -14.304], [-2.755, 2.839, -14.3], [2.026, 3.96, -14.212], [-1.09, 7.201, -13.243], [-0.476, 2.398, -12.334], [0.456, 5.614, -11.728], [-3.494, 7.61, -12.068], [-5.575, 5.598, -12.096], [-2.603, 4.879, -11.518], [2.096, 3.818, -11.125], [-1.148, 7.54, -10.739], [0.09, 0.214, -9.704], [-0.163, 4.046, -9.719], [-5.868, 6.038, -8.532], [-2.173, 6.993, -8.276], [-2.126, 1.967, -8.556], [-1.19, 4.756, -7.502], [-8.254, 4.077, -6.91], [-3.832, 4.103, -7.16], [-4.028, 6.011, -5.616], [0.019, 2.296, -5.798], [-0.015, 6.105, -5.698], [-2.007, 2.007, -4.257], [-2.007, 6.02, -4.257], [-6.02, 6.02, -4.257], [-2.007, 4.013, -2.838], [-6.02, 4.013, -2.838], [2.007, 4.013, -2.838], [0.0, 0.0, -1.419], [0.0, 4.013, -1.419], [-4.013, 4.013, -1.419], [0.0, 2.007, 0.0], [0.0, 6.02, 0.0], [-4.013, 6.02, 0.0], [-2.007, 6.02, 1.419], [2.007, 2.007, 1.419], [-2.007, 2.007, 1.419], [-6.02, 4.013, 2.838], [2.007, 4.013, 2.838], [-2.007, 4.013, 2.838], [0.0, 4.013, 4.257], [-4.013, 4.013, 4.257], [-8.027, 4.013, 4.257], [0.043, 6.017, 5.736], [-4.021, 5.978, 5.643], [0.003, 2.045, 5.666], [-2.049, 5.899, 7.081], [-6.004, 5.972, 7.078], [-1.915, 2.012, 7.219], [-6.709, 3.897, 8.383], [2.683, 3.938, 8.596], [-2.024, 4.045, 8.753], [0.326, 2.288, 9.858], [-4.501, 2.589, 9.973], [-5.899, 4.585, 11.707], [-1.45, 3.983, 11.964], [-4.482, 7.132, 12.351], [0.214, 2.322, 12.777], [-1.669, 6.289, 12.841], [-3.696, 4.216, 12.919], [1.204, 5.347, 13.27], [-6.158, 4.673, 14.121], [-4.458, 3.01, 15.274], [1.618, 3.029, 15.244], [-0.469, 0.954, 15.247], [-1.299, 3.861, 15.119], [-3.56, 6.102, 15.506], [1.162, 5.397, 16.511], [-6.116, 4.66, 17.319], [2.835, 3.743, 17.581], [-3.217, 3.779, 17.644], [-1.244, 5.79, 17.63], [-0.31, 2.855, 17.98], [-3.608, 6.155, 18.806], [1.126, 5.43, 19.644], [-2.005, 4.55, 20.051], [0.03, 0.501, 19.992], [2.045, 2.513, 19.994], [-5.081, 3.624, 20.333], [-0.366, 2.888, 21.111]]}}], "notes_on_the_results": {"notes": ["at electron barriers under 0.28 eV the Fermi level is inside r²SCAN's own conduction band, whose electrons may hold the barrier up", "in all of its cells the two crystals have mixed, so the interface isn't abrupt: the barrier there is that of the mixed layer found, and not of the contact's own crystal and face, and the interface energy includes the heat of that reaction, as far as this thin cell and short search let it go", "the search could add or remove atoms at the chemical potentials given, as if from a reservoir, and the interface energy includes what that gained; had the two crystals been their only source, with pure elements left over, the same cells would give 0.95 J/m², or less if those elements reacted in turn"]}, "run_times": ["structure search with the learned potential PET-MAD, 3 runs (82 to 155 atoms): 387 to 820 s each on 16 vCPUs (AMD EPYC).", "r²SCAN relaxation in our DFT code, 2 runs (82 to 110 atoms): 161 to 178 s each on 16 vCPUs (AMD EPYC).", "r²SCAN single point in our DFT code (110 atoms): 734 s on 16 vCPUs (AMD EPYC).", "r²SCAN single point in our DFT code (82 atoms): 224 s on 16 vCPUs (Intel Xeon)."]}